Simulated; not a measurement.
{"material": "amorphous Ge₃₅Sb₂₅S₄₀", "nominal_atomic_percent": {"Ge": 35.0, "S": 40.0, "Sb": 25.0}, "how_its_cells_were_made": "A learned potential (a NEP) cooled 6 melts of about 100 atoms (starting temperature 1200 K) at 0.7 K/ps, under 0.3 GPa, and another, PET-MAD, annealed them. VASP, in r²SCAN+rVV10 without spin, then relaxed each glass's atoms and volume at 0 K. The melts were cooled under a load, which was chosen to bring six trial glasses near their measured densities. So fast a quench leaves more disorder than a real glass has, and the composition may really crystallise or unmix.", "cell": "Number 3 of 6. One cell's values scatter about the glass's.", "atoms_in_the_cell": {"Ge": 34, "S": 39, "Sb": 24}, "structure": {"method": "A learned potential's quench, last relaxed in r²SCAN+rVV10 by our DFT code.", "cubic_cell_side_angstrom": 13.716, "positions_angstrom": {"Ge": [[4.66, 10.11, 1.22], [5.59, 1.8, 13.55], [7.08, 1.66, 8.45], [12.6, 11.21, 5.55], [11.88, 4.77, 9.4], [10.61, 6.95, 9.8], [0.22, 9.18, 6.09], [11.67, 3.31, 3.52], [1.9, 12.45, 3.84], [10.94, 8.08, 4.3], [2.51, 10.07, 3.87], [3.53, 4.69, 4.62], [1.73, 11.96, 11.49], [2.64, 2.88, 11.68], [1.83, 12.03, 7.73], [7.47, 5.68, 12.16], [10.17, 2.51, 10.27], [10.32, 6.98, 13.54], [5.42, 5.25, 2.01], [4.22, 13.65, 0.98], [4.66, 10.89, 8.62], [7.93, 1.16, 12.88], [1.93, 13.23, 13.65], [9.83, 9.98, 7.14], [3.0, 9.71, 11.41], [10.73, 1.3, 6.88], [10.74, 5.77, 3.37], [5.61, 4.41, 13.33], [0.52, 12.51, 1.81], [1.43, 1.92, 13.58], [7.22, 7.99, 13.07], [1.23, 7.05, 9.85], [4.4, 0.3, 9.26], [7.44, 8.73, 9.65]], "S": [[13.14, 2.92, 0.06], [11.17, 8.01, 11.79], [6.01, 9.27, 7.96], [13.27, 7.81, 4.4], [11.53, 11.35, 7.52], [7.99, 2.65, 11.21], [3.32, 5.96, 2.77], [10.42, 13.64, 10.34], [1.99, 13.48, 9.69], [1.22, 8.23, 11.75], [8.6, 5.34, 2.76], [4.42, 1.48, 11.52], [5.93, 3.17, 2.89], [5.16, 12.1, 10.38], [13.11, 10.53, 1.75], [12.08, 2.9, 5.75], [9.44, 5.03, 13.03], [10.15, 7.84, 6.47], [5.71, 11.92, 0.46], [2.64, 3.03, 1.49], [7.8, 13.17, 7.96], [13.26, 11.48, 11.21], [6.82, 9.64, 11.6], [6.08, 1.9, 6.19], [2.57, 10.2, 0.5], [9.2, 2.84, 8.07], [9.48, 1.76, 0.66], [0.2, 5.07, 10.59], [9.21, 10.06, 9.25], [4.09, 12.29, 6.99], [8.86, 8.43, 0.81], [8.69, 10.75, 5.37], [4.73, 9.99, 3.44], [5.25, 8.08, 0.44], [2.57, 10.06, 8.95], [0.06, 4.39, 3.45], [2.46, 9.0, 5.8], [11.86, 6.5, 1.39], [9.45, 0.92, 4.95]], "Sb": [[7.91, 6.12, 9.55], [6.89, 7.01, 3.38], [10.64, 10.73, 3.75], [12.12, 13.41, 12.18], [1.76, 5.26, 6.62], [8.49, 12.61, 11.56], [10.38, 11.53, 13.46], [1.08, 8.74, 2.04], [5.8, 5.69, 5.78], [9.73, 13.32, 1.93], [12.95, 8.08, 8.41], [2.76, 2.82, 7.72], [0.79, 2.64, 9.78], [3.7, 5.31, 11.74], [7.42, 13.42, 5.6], [7.47, 3.53, 4.84], [13.68, 13.59, 5.34], [2.23, 2.31, 3.94], [12.59, 5.68, 6.91], [3.45, 6.85, 8.3], [4.14, 0.15, 3.67], [0.65, 4.81, 1.15], [4.91, 4.54, 9.23], [12.4, 0.52, 2.76]]}}, "density": {"method": "The volume that VASP's r²SCAN+rVV10 gave after the learned potential's quench.", "known_error": "It was about 4% under the measured density in 32 chalcogenide glasses and films.", "g_per_cm3": 4.27}, "thermal_conductivity": {"method": "Calculated by the harmonic theory of Allen and Feldman, in r²SCAN+rVV10 without spin, by our plane-wave PAW DFT code. That relaxed the cell's atoms again at its volume, to 0.003 eV/Å, and found its force constants by perturbation theory, at 300 eV and Γ. They were interpolated to 4×4×4 wavevectors. The long-ranged forces of the Born charges are left out in this cell, where the filled and empty levels at that k-point, which may be a defect's, lie within 0.5 eV, and the levels there are smeared by 0.05 eV. A mode's diffusivity sums its couplings to the others by the heat flux, and we gave that sum's delta function a Gaussian's standard deviation of 0.52 meV, which is four spacings of the lower half of the modes. The modes have Bose–Einstein statistics, and the structure is frozen at every temperature. Anharmonicity, the long free paths of sound waves, any electrons' heat and a film's interfaces are left out.", "known_error": "It usually reads low, and it failed its check on changes. For about 35 chalcogenide glasses and films at room temperature, it gave a median of about 0.75 of the measured value, and 0.6 to 1.15 for eight in ten. Most bulk selenides read about 0.7, as did Ge₂Sb₂Te₅, the best-measured film, while one laboratory's films and two Te-rich glasses mostly read high. It followed the changes among bulk Ge–Ga–Se glasses, but among like tellurides it did worse than assuming none. Other temperatures are unchecked, and many such glasses soften or crystallise below 600 K.", "at_300_k_w_per_m_k": 0.176, "along_x_y_and_z_at_300_k_w_per_m_k": [0.182, 0.167, 0.178], "by_temperature_w_per_m_k": {"100 K": 0.152, "150 K": 0.165, "200 K": 0.171, "250 K": 0.174, "300 K": 0.176, "400 K": 0.178, "500 K": 0.179, "600 K": 0.179}}, "run_times": ["r²SCAN+rVV10 relaxation, perturbation theory and Allen–Feldman sums in our DFT code (97 atoms): 624 s on 16 vCPUs (AMD EPYC)."]}